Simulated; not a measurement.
{"material": "amorphous SiO₂/largely crystalline HfO₂ with an oxide layer of 75% Ga and 25% Pr", "family": "dipole layers between amorphous silica and largely crystalline hafnia", "design": {"dopant": "Ga", "codopant": "Pr", "share": 25}, "added_cations_1e14_per_cm2": {"Ga": 5.44, "Pr": 1.81}, "method": "Learned potentials made this structure. NEP89 quenched the two films, and PET-MAD relaxed them, and then, with every mass set to 25 u, melted the middle of the stack at 5000 K, held it at 3200 K for 4.5 ps, cooled it to 1400 K in 9 ps and then to 100 K, and relaxed it. r²SCAN in our DFT code at 500 eV (PAW, Γ point, dipole correction) then relaxed it for up to 12 steps, towards 0.12 eV/Å. Atoms tagged 0 stayed where the potentials put them, and those tagged 2 moved as one body. The undoped stacks' and crystalline oxides' values were calculated beforehand in our DFT code, with the same PAW files. A threshold shift is the vacuum step of a blank, which is the same stack with a layer of HfO₂, less this stack's. The learned potential is poor for open 4f shells, so it melted La in place of Pr, and only the DFT relaxation tells the two apart. There Pr is trivalent, with its 4f electrons held in the core, so their levels are left out of the gap.", "check_against_measurements": "This method missed its check: for six elements, differences between mean shifts were 0.32 V off, where 0.25 was allowed and predicting no change gives 0.44. That supports a large change's direction, and not its size. The other quantities are unchecked. No measured shift was compared for Ga. No measured shift was compared for Pr.", "limits": "There is no silicon channel, gate metal or fixed charge, and the layer was put at the interface by hand. The potentials have no explicit long-range electrostatics. PET-MAD's energies favour large dipoles more than r²SCAN's do, so it probably exaggerates differences between layers. The slab's free faces can set its gap. The melt's height is fixed by an assumed volume for each oxide, which the added thickness mostly repeats.", "note": "This is one small glass. Its step scatters from glass to glass by 0.6 to 1.2 V, depending on the layer, so only the mean of many is a prediction. A state's shares are as our DFT code divides it among the atoms, and another division would give other shares.", "caution": "Some of these results are doubtful; see the notes after them.", "zero_of_the_shifts": "The blank only adds HfO₂ to HfO₂, which should shift nothing, yet its vacuum step lies 0.26 ± 0.05 V from that of the stack with no layer, for an unknown cause. So the zero of these shifts is unsure by about that much, and those from the blank were mostly more negative than the measured ones. This layer's mean shift is negative from the blank and positive from the stack with no layer, so the calculation doesn't show which way it moves a threshold.", "threshold_shift_of_all_cells_V": {"mean": -0.034, "standard_error": 0.068, "cells": 127, "mean_from_the_stack_with_no_layer": 0.227}, "r2SCAN": {"vacuum_step_hafnia_less_silica_eV": -1.619, "slab_gap_eV": 4.152, "highest_filled_state_shares": {"Si": 0.0, "O": 0.94, "Hf": 0.05, "Ga": 0.01, "Pr": 0.0}, "lowest_empty_state_shares": {"Si": 0.01, "O": 0.51, "Hf": 0.24, "Ga": 0.22, "Pr": 0.01}, "threshold_shift_V": 0.246, "largest_force_left_eV_per_angstrom": 0.396, "dopants": {"Ga": {"effective_coordination_number": 3.9, "oxygen_bond_angstrom": 1.851, "share_of_its_oxygens_on_Si": 0.32, "share_of_its_oxygens_on_Hf": 0.64}, "Pr": {"effective_coordination_number": 5.87, "oxygen_bond_angstrom": 2.452, "share_of_its_oxygens_on_Si": 0.38, "share_of_its_oxygens_on_Hf": 0.54}}, "Si_O_Si_bridges": 43, "oxygens_on_one_Si": 10, "O_O_bonds": 0}, "structure_from_the_learned_potentials": {"cell_angstrom": [10.5, 10.5, 29.0], "elements": "Si Si Si O Si O Si O O O O Si Si Si Si O O Si O Si Si O O Si O Si O O Si O O Si O Si O Si Si O Si Si Si O O O O O O O O Si O O O O Si O O O O O O O O O O O O O O O O O O Hf Hf O O O O O O O O O Hf O O O O O O O O Hf O O O Hf O Hf O O Hf O Hf Hf Hf O O O Hf O O Hf Hf O O Hf O O Hf Hf O O O Hf Hf O O Hf Hf O Hf O O O O Hf Hf O O Hf O O Ga Ga O O Pr O Ga Pr O O O O O Ga Ga O O Ga O O", "tags": "10111100011101110101110110100110100001000111000001010100100100000101011121111211211122212221211122121122112222222211222211212111121121211212122111111111111111111111", "positions_angstrom": [[0.935, 8.676, 11.539], [4.583, 10.281, 6.412], [4.593, 6.323, 10.77], [0.941, 1.326, 12.168], [8.718, 8.322, 11.966], [8.479, 3.918, 10.353], [7.96, 3.932, 8.798], [3.571, 0.845, 5.655], [2.392, 4.998, 7.917], [9.247, 6.751, 11.732], [5.802, 6.984, 9.91], [4.981, 7.376, 13.811], [2.43, 1.911, 6.172], [4.523, 1.893, 13.213], [5.099, 3.17, 10.642], [2.957, 0.961, 10.275], [4.439, 0.126, 8.015], [0.233, 6.11, 11.241], [9.932, 1.533, 7.671], [7.97, 3.074, 11.667], [10.19, 1.604, 13.193], [4.719, 6.836, 12.283], [4.771, 2.489, 9.193], [2.356, 0.646, 11.782], [4.947, 4.75, 10.608], [3.667, 1.329, 8.817], [3.206, 6.571, 9.977], [2.744, 3.464, 5.743], [8.448, 7.494, 6.969], [7.639, 8.82, 13.022], [8.986, 8.459, 16.061], [3.612, 7.319, 6.7], [1.293, 7.153, 11.933], [7.721, 10.218, 6.231], [0.664, 5.128, 6.051], [2.115, 6.365, 8.748], [6.062, 6.389, 8.438], [7.865, 3.934, 13.054], [2.249, 4.91, 6.292], [8.604, 1.15, 8.524], [9.87, 1.815, 6.067], [0.231, 4.725, 12.048], [9.334, 0.214, 9.644], [8.252, 8.636, 10.441], [9.361, 3.34, 5.73], [0.924, 1.578, 5.602], [7.606, 2.42, 8.34], [9.434, 7.773, 8.247], [8.337, 8.736, 5.929], [9.45, 9.023, 9.423], [4.711, 6.505, 7.578], [4.173, 2.794, 11.911], [7.852, 10.403, 7.844], [10.105, 9.122, 12.354], [9.651, 4.77, 6.473], [9.295, 4.494, 8.046], [0.476, 8.795, 9.973], [6.132, 10.405, 5.886], [3.072, 6.178, 5.643], [6.394, 6.938, 14.493], [4.128, 8.732, 6.113], [7.008, 7.414, 7.663], [8.808, 6.131, 6.139], [6.715, 4.896, 8.428], [2.352, 7.602, 7.709], [9.132, 5.602, 14.88], [8.712, 0.802, 5.488], [2.233, 9.544, 11.821], [2.51, 1.845, 7.799], [8.942, 1.855, 12.137], [6.55, 2.594, 11.062], [0.731, 6.07, 9.652], [8.641, 1.536, 23.439], [2.888, 6.803, 19.482], [8.264, 10.295, 19.391], [4.525, 2.796, 14.574], [1.16, 10.03, 18.138], [8.611, 3.286, 21.484], [9.749, 1.45, 19.8], [0.008, 2.983, 14.08], [0.956, 8.522, 23.512], [4.442, 8.478, 19.77], [3.899, 6.529, 17.652], [1.838, 5.011, 19.539], [4.766, 5.024, 21.969], [8.645, 8.528, 23.448], [8.608, 10.275, 21.492], [1.28, 6.948, 18.01], [5.885, 3.277, 21.672], [3.395, 1.528, 23.451], [8.614, 6.786, 21.483], [4.418, 1.557, 19.737], [0.641, 6.78, 21.683], [3.043, 3.315, 19.284], [5.95, 1.17, 13.199], [9.643, 5.046, 19.809], [3.397, 8.519, 23.439], [7.355, 6.777, 23.065], [1.942, 1.524, 19.474], [10.021, 5.032, 21.97], [4.919, 8.99, 13.927], [3.781, 9.932, 17.625], [7.35, 3.281, 23.065], [3.362, 6.757, 21.491], [8.166, 6.765, 19.39], [2.846, 10.126, 19.462], [10.021, 8.527, 21.982], [3.356, 10.281, 21.494], [3.356, 3.268, 21.485], [3.395, 5.015, 23.445], [10.022, 1.529, 21.977], [0.954, 1.53, 23.507], [0.952, 5.03, 23.503], [7.353, 10.279, 23.073], [2.543, 6.825, 16.17], [1.491, 3.288, 17.777], [0.633, 3.279, 21.686], [2.106, 10.275, 23.082], [6.206, 8.525, 23.496], [0.634, 10.277, 21.699], [8.233, 3.275, 19.359], [5.516, 5.027, 17.956], [6.2, 5.028, 23.494], [1.378, 5.253, 16.075], [8.642, 5.036, 23.436], [0.35, 4.997, 18.084], [7.795, 6.62, 15.825], [7.102, 5.001, 19.331], [9.512, 3.266, 17.808], [2.105, 6.771, 23.076], [10.413, 8.432, 17.583], [6.674, 4.945, 16.28], [4.764, 1.529, 21.975], [1.58, 1.219, 16.221], [6.202, 1.534, 23.498], [9.638, 8.535, 19.459], [7.219, 8.536, 19.839], [4.773, 8.523, 21.972], [0.411, 1.543, 18.103], [5.88, 10.278, 21.688], [7.179, 0.37, 15.289], [2.105, 3.275, 23.074], [5.887, 6.774, 21.674], [4.433, 5.023, 19.814], [8.847, 10.265, 15.634], [9.634, 4.575, 13.499], [3.236, 0.917, 13.151], [4.064, 3.644, 17.563], [2.27, 3.202, 15.428], [1.532, 8.57, 15.971], [5.85, 1.438, 18.64], [6.842, 2.851, 15.26], [6.611, 2.894, 17.808], [9.257, 6.485, 17.659], [1.955, 8.466, 20.001], [3.763, 6.695, 14.671], [7.271, 1.531, 19.877], [5.796, 8.633, 18.554], [6.439, 9.978, 13.794], [6.587, 7.102, 17.798], [6.518, 10.286, 18.13], [2.338, 10.117, 16.538], [9.881, 0.513, 14.338], [9.305, 0.135, 17.493]]}, "structure_after_r2SCAN": {"cell_angstrom": [10.5, 10.5, 29.0], "elements": "Si Si Si O Si O Si O O O O Si Si Si Si O O Si O Si Si O O Si O Si O O Si O O Si O Si O Si Si O Si Si Si O O O O O O O O Si O O O O Si O O O O O O O O O O O O O O O O O O Hf Hf O O O O O O O O O Hf O O O O O O O O Hf O O O Hf O Hf O O Hf O Hf Hf Hf O O O Hf O O Hf Hf O O Hf O O Hf Hf O O O Hf Hf O O Hf Hf O Hf O O O O Hf Hf O O Hf O O Ga Ga O O Pr O Ga Pr O O O O O Ga Ga O O Ga O O", "tags": "10111100011101110101110110100110100001000111000001010100100100000101011121111211211122212221211122121122112222222211222211212111121121211212122111111111111111111111", "positions_angstrom": [[0.981, 8.505, 11.58], [4.583, 10.281, 6.412], [4.569, 6.276, 10.707], [0.826, 0.888, 11.968], [8.763, 8.111, 11.981], [8.471, 3.948, 10.342], [7.96, 3.932, 8.798], [3.571, 0.845, 5.655], [2.392, 4.998, 7.917], [9.275, 6.565, 11.656], [5.809, 6.941, 9.913], [4.928, 6.902, 13.728], [2.43, 1.911, 6.172], [4.639, 1.482, 12.96], [5.117, 3.128, 10.646], [2.962, 0.841, 10.236], [4.439, 0.126, 8.015], [0.26, 5.958, 11.166], [9.932, 1.533, 7.671], [8.023, 3.008, 11.592], [10.136, 1.346, 12.966], [4.614, 6.897, 12.152], [4.771, 2.489, 9.193], [2.34, 0.431, 11.691], [4.907, 4.7, 10.654], [3.667, 1.329, 8.817], [3.195, 6.556, 9.944], [2.744, 3.464, 5.743], [8.448, 7.494, 6.969], [7.689, 8.544, 13.089], [8.871, 7.93, 15.642], [3.612, 7.319, 6.7], [1.316, 6.965, 11.914], [7.721, 10.218, 6.231], [0.664, 5.128, 6.051], [2.115, 6.365, 8.748], [6.062, 6.389, 8.438], [8.047, 3.711, 13.048], [2.249, 4.91, 6.292], [8.604, 1.15, 8.524], [9.87, 1.815, 6.067], [0.339, 4.522, 11.863], [9.346, 0.163, 9.612], [8.303, 8.578, 10.504], [9.361, 3.34, 5.73], [0.924, 1.578, 5.602], [7.606, 2.42, 8.34], [9.434, 7.773, 8.247], [8.337, 8.736, 5.929], [9.468, 8.989, 9.452], [4.711, 6.505, 7.578], [4.218, 2.602, 11.864], [7.852, 10.403, 7.844], [10.154, 8.872, 12.466], [9.651, 4.77, 6.473], [9.295, 4.494, 8.046], [0.476, 8.735, 10.044], [6.132, 10.405, 5.886], [3.072, 6.178, 5.643], [6.41, 6.419, 14.103], [4.128, 8.732, 6.113], [7.008, 7.414, 7.663], [8.808, 6.131, 6.139], [6.715, 4.896, 8.428], [2.352, 7.602, 7.709], [9.373, 5.265, 14.743], [8.712, 0.802, 5.488], [2.332, 9.327, 11.816], [2.51, 1.845, 7.799], [8.971, 1.725, 11.866], [6.568, 2.566, 11.084], [0.718, 6.045, 9.586], [8.558, 0.875, 22.911], [2.781, 6.144, 18.978], [8.157, 9.668, 18.883], [4.975, 2.184, 14.368], [1.094, 9.386, 17.6], [8.528, 2.626, 20.957], [9.669, 0.859, 19.266], [0.214, 2.635, 13.815], [0.873, 7.861, 22.985], [4.345, 7.82, 19.281], [3.81, 5.883, 17.189], [1.738, 4.364, 19.006], [4.682, 4.363, 21.441], [8.561, 7.867, 22.921], [8.525, 9.614, 20.965], [1.172, 6.302, 17.489], [5.802, 2.616, 21.145], [3.312, 0.867, 22.923], [8.53, 6.125, 20.956], [4.323, 0.896, 19.212], [0.558, 6.119, 21.156], [2.921, 2.658, 18.795], [5.657, 0.341, 12.489], [9.574, 4.326, 19.276], [3.313, 7.858, 22.911], [7.272, 6.116, 22.537], [1.848, 0.852, 18.958], [9.938, 4.371, 21.442], [4.786, 8.449, 14.209], [3.715, 9.127, 17.14], [7.266, 2.621, 22.537], [3.278, 6.096, 20.963], [8.02, 6.182, 18.916], [2.747, 9.454, 18.954], [9.938, 7.866, 21.454], [3.272, 9.62, 20.966], [3.273, 2.607, 20.957], [3.311, 4.354, 22.917], [9.938, 0.868, 21.449], [0.871, 0.869, 22.98], [0.868, 4.369, 22.975], [7.269, 9.618, 22.545], [2.447, 6.174, 15.714], [1.362, 2.63, 17.303], [0.55, 2.618, 21.159], [2.022, 9.614, 22.555], [6.122, 7.864, 22.969], [0.551, 9.616, 21.171], [8.159, 2.659, 18.846], [5.438, 4.401, 17.473], [6.117, 4.367, 22.966], [1.417, 4.55, 15.597], [8.558, 4.375, 22.908], [0.248, 4.354, 17.537], [7.767, 6.078, 15.467], [7.01, 4.398, 18.862], [9.334, 2.643, 17.174], [2.021, 6.11, 22.548], [10.332, 7.824, 17.107], [6.731, 4.379, 15.893], [4.681, 0.868, 21.447], [1.632, 0.566, 15.74], [6.119, 0.874, 22.97], [9.538, 7.938, 18.986], [7.078, 7.937, 19.317], [4.689, 7.862, 21.444], [0.334, 0.874, 17.56], [5.797, 9.617, 21.161], [6.939, -0.078, 15.014], [2.022, 2.614, 22.546], [5.804, 6.113, 21.146], [4.344, 4.353, 19.309], [8.602, 9.688, 15.161], [9.898, 4.261, 13.384], [3.098, 0.883, 13.099], [3.953, 3.006, 17.078], [2.544, 2.548, 15.09], [1.442, 7.922, 15.438], [5.768, 0.822, 18.138], [7.319, 2.3, 15.067], [6.511, 2.327, 17.388], [9.148, 5.925, 17.25], [1.837, 7.81, 19.484], [3.811, 5.91, 14.362], [7.179, 0.903, 19.382], [5.616, 8.05, 17.981], [6.167, 9.496, 13.609], [6.462, 6.503, 17.313], [6.416, 9.676, 17.628], [2.329, 9.431, 15.982], [9.445, 0.499, 14.172], [9.193, -0.461, 17.018]]}, "notes_on_the_results": {"known_limit": "Where our DFT code holds a lanthanide's 4f shell in the core, it uses pslibrary's PAW files with an added f projector. That projector was set by agreement with VASP, so a repeat in VASP isn't wholly independent. "}, "run_times": ["melt and quench of 2 cells with the learned potential PET-MAD, 64 runs (164 atoms): 2,189 to 5,315 s each on 4 vCPUs (AMD EPYC, Intel Xeon).", "r²SCAN relaxation in our DFT code, 127 runs (164 atoms): 112 to 1,288 s each on 16 vCPUs (AMD EPYC, Intel Xeon).", "HSE06 single point in our DFT code, 4 runs (164 atoms): 423 to 804 s each on 16 vCPUs (AMD EPYC, Intel Xeon).", "r²SCAN relaxation in our DFT code (164 atoms): 599 s on 16 vCPUs (AMD EPYC)."]}